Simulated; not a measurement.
{"formula": "NaCa2IO6", "space_group": "P2_1/c", "property": "band gap", "method": {"name": "HSE06, without phonons or spin–orbit coupling, but for the values that name the coupling", "program": "dft"}, "notes": ["The change that spin–orbit coupling makes to the gap is from HSE06 made self-consistent with it.", "Coordinates of k are in the reciprocal axes of the conventional cell."], "structure": {"cell": {"a": 5.517, "b": 5.797, "c": 9.566, "beta": 124.07}, "sites": [["Na", "2a", 0, 0, 0], ["Ca", "4e", 0.2246, 0.0593, 0.7436], ["I", "2d", 0.5, 0, 0.5], ["O", "4e", 0.1769, 0.1749, 0.4543], ["O", "4e", 0.2636, 0.7333, 0.4276], ["O", "4e", 0.3933, 0.0565, 0.2789]], "relaxed_in": "r²SCAN", "starting_structure": "a calculated one from the Materials Project"}, "values": {"band_gap_eV": 4.89, "gap_type": "indirect", "valence_top_at": "zone-boundary point k = (0.5, 0, 0)", "conduction_bottom_at": "Γ", "least_direct_gap_eV": 5.03, "least_direct_gap_at": "Γ", "band_gap_with_spin_orbit_eV": 4.9, "least_direct_gap_with_spin_orbit_eV": 5.03}, "ground_state": {"method": "r²SCAN", "program": "dft", "energy_above_hull_meV_per_atom": 0, "band_gap_eV": 3.71, "band_gap_with_spin_orbit_eV": 3.72, "magnetic_order": "none"}, "notes_on_the_results": {"on_the_method": {"known_error": "In our tests on crystals other than halides to which it gave 4 to 6 eV, HSE06 missed 14 measured band gaps by 0.4 eV on average, nearly always too narrow, and 28 edges of absorption by as much, either way."}}, "run_times": {"this_property": ["HSE06 single point with band energies, 2 runs (20 atoms): 16 s (18 k-points, bands at 1 k-point) and 19 s (24 k-points, bands at 6 k-points) on 16 vCPUs (AMD EPYC).", "HSE06+SOC single point with band energies (20 atoms, 18 k-points, bands at 1 k-point): 99 s on 16 vCPUs (AMD EPYC).", "Together these used 36 vCPU-minutes."]}}